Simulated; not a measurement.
{"formula": "Mg3BN3", "space_group": "P6_3/mmc", "property": "point defect", "of": {"defect": "C on N's site", "site": ["N", "4e", 0, 0, 0.0837]}, "method": {"name": "r²SCAN supercell at one k-point, searched from several starting structures in PBEsol, corrected for its size, and set against HSE06's band edges", "program": "VASP 6.6.1, with our DFT code for the band edges and the permittivity, and pydefect 0.10.1 for the correction", "known_error": "Twenty-four acceptors' levels were 0.26 eV from measured ones on average, and mostly too deep, and localised holes were up to 0.8 eV too deep; formation energies were 0.5 eV off for Schottky and Frenkel pairs, nearly all in halides, and a like calculation of neutral oxygen vacancies was 0.8 eV off."}, "notes": ["N₂ is taken as no richer than at 1000 K and 1 bar, and all else is at 0 K.", "The remaining notes are on the crystal's structure and ground state.", "The gap in r²SCAN is typically 20 to 30% too narrow, by our tests."], "caution": "Some of these results are doubtful; see the notes after them.", "structure": {"cell": {"a": 3.535, "c": 16.006}, "sites": [["Mg", "2b", 0, 0, 0.25], ["Mg", "4f", "1/3", "2/3", 0.1227], ["B", "2a", 0, 0, 0], ["N", "2c", "1/3", "2/3", 0.25], ["N", "4e", 0, 0, 0.0837]], "relaxed_in": "r²SCAN", "starting_structure": "a measured one from the Crystallography Open Database"}, "values": {"host_band_gap_eV": 2.53, "stable_charges": [0, -1], "further_charges_may_be_stable": true, "transition_levels": [{"charges": "0/-1", "above_valence_band_eV": 0.89, "below_conduction_band_eV": 1.65, "kind": "hole localised at the defect"}], "formation_energy_with_fermi_level_at_valence_band_top_eV": {"0": 1.7, "-1": 2.58}, "formation_energy_with_fermi_level_in_mid_gap_eV": 1.32, "growth_for_these_energies": {"favours_the_defect": "most", "chemical_potentials_from_elements_at_0_K_eV": {"C": 0.0, "N": -2.22}, "in_equilibrium_with": ["the phases into which the crystal would decompose, in its place", "elemental C", "solid Mg₃N₂ from the Materials Project", "solid MgB₂C₂ from the Materials Project"]}, "unpaired_electrons": {"0": 1, "-1": 0}}, "ground_state": {"method": "r²SCAN", "program": "our DFT code", "energy_above_hull_meV_per_atom": 16, "magnetic_order": "none"}, "notes_on_the_results": {"notes": ["Charges from +1 to −1 were calculated, in a supercell of 126 atoms whose images lie 10.6 Å apart. There, at one mean-value k-point, away from Γ, VASP relaxed six defect structures with PBEsol, and then, with r²SCAN, the best at each charge that the defect held. A relaxation stops, often at its first step in the second functional, once it is predicted to gain under 4 meV more in the first or 8 meV in the second, and that gain is counted. One that runs out of steps may have up to 50 meV left. The size correction (after Kumagai and Oba) uses a static permittivity of 6.3 to 13.6 by axis. Of two sites it is on the one that is lowest at a charge of −1, by 1.59 eV in PBEsol. Its other charges were started only there, and on another site its levels may differ.", "Aligned by the mean electrostatic potential, HSE06's valence-band top lies 0.60 eV below r²SCAN's, and its conduction-band bottom 0.15 eV above r²SCAN's, whose gap is 1.78 eV with the supercell's settings. Unless it is said below, a deep level stays put while those edges move, so its depth changes by that edge's shift.", "At the level (0/−1) the hole is localised on a single N (one with 5 Mg neighbours). Its energy is taken from the orbital that it empties, in the distorted cell with that orbital filled, since r²SCAN would spread it out, and moves with the valence-band top from r²SCAN to HSE06. In our tests holes that spread this far over their neighbours came out 0.2 to 0.3 eV too deep in a cell of the usual size. It isn't known whether the defect can turn positive, since no starting structure put a second hole into the first one's distortion.", "At a charge of −1, it has 1 B at 1.41 Å and 3 Mg at 2.14 Å, where N had 1 B at 1.34 Å and 3 Mg at 2.13 Å. At a charge of 0 the defect has the localised hole. 45% of its orbital is on one N, with 27% in all on two more N nearby. The first N's 5 bonds to Mg, of 2.02 to 2.08 Å, lengthen by between 0.03 and 0.10 Å.", "These energies put the crystal 16 meV per atom above its competing phases of other formulas, which is within the functional's error, so it is taken as level with them, which narrows the chemical potentials' range or fixes them.", "The following capture's numbers are only for information, and aren't settled, since the carrier is loosely trapped, and in GaN such a one's emission came out 0.8 eV too low. At a charge of 0 the defect can capture an electron from the conduction-band bottom, which frees 1.65 eV. The atoms then move, by 1.1 amu^½ Å in mass-weighted distance, and give 0.46 eV to phonons, so the emission peaks at 1.19 eV. Of that relaxation, 0.17 eV is the correction for the cell's size, mostly for the ions' polarisation beyond it. The motion and its forces are only those within the cell. By the forces that set off that motion, the phonons' mean energy is 78 meV, and so the Huang–Rhys factor is 5.9. That makes the band 0.45 eV wide at half its height in the cold, and 0.47 eV at 300 K. The two states' parabolas cross 0.77 eV up, which is the classical barrier to capture without light. Any error in HSE06's gap passes into these energies.", "By this method a hole also traps itself in the perfect crystal, by perhaps 0.23 eV, so no more than the rest of its depth binds it to the defect.", "Only the nearest neighbours are listed, so longer bonds may be left out. HSE06 often makes so wide a gap too narrow, by a few tenths of an eV or, in the widest, by over 2 eV, so levels may lie further from one edge or both than is given, and one just inside the true gap may be missed. The edges' error also passes into the formation energies of charged states, and of those with a shallow or localised carrier.", "The remaining notes are on the crystal's structure and ground state.", "Only estimates put some other structures of this formula higher, so one may still be lower. They rest partly on a stored DFT result in our DFT code's r²SCAN+rVV10, shifted by a fit to the scale of our DFT code's r²SCAN, and partly on a structure that a learned potential relaxed, and DFT didn't."]}, "run_times": {"this_property": ["Our DFT code, r²SCAN single point (14 atoms, 98 k-points): 6 s on 4 vCPUs (AMD EPYC).", "Our DFT code, HSE06 single point (14 atoms, 98 k-points): 17 s on 16 vCPUs (AMD EPYC).", "Our DFT code, r²SCAN single point with band energies (14 atoms, 128 k-points, bands at 4 k-points): 8 s on 4 vCPUs (AMD EPYC).", "Our DFT code, r²SCAN DFPT Γ-point phonons, permittivity and Born charges with their ground state (14 atoms, 128 k-points, further k-points of its own for the field's response): 18 s on 16 vCPUs (AMD EPYC).", "pydefect, finite-size charge corrections, 14 runs: 2 to 8 s each on 4 vCPUs, summing to 62 s.", "Its runs, timed or not, include those on the perfect crystal, and any on an element, but not those behind its hull of competing phases."]}}